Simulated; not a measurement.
{"formula": "MgZrCoRh", "space_group": "P4mm", "property": "orbital make-up of the electronic states", "method": {"name": "r²SCAN, with Löwdin's projections of the states", "program": "our DFT code", "known_error": "In our tests on 61 crystals, our DFT code and VASP agreed within 0.05 eV on a centre and 1 point on a share nine times in ten, but another choice of orbitals often changes a share by 10 to 60% of itself, and typically moves a centre by 0.1 eV, or by 0.3 for an early metal's d and 0.7 for a metal's p."}, "notes": ["Our DFT code projects the states on free atoms' orbitals, made orthogonal by Löwdin's method, and our own script averages over energy, so counts and shares are approximate.", "A shell's centre is the mean energy of the middle 80% of its filled states, over all its element's atoms, and its marks are the means around their 10% and 90% points. Its count includes its share of the bonds, so a formally empty shell has one too.", "Energies are from the Fermi level, and states are counted down to −12 eV, or −17 for Zr 4d. A shell may have gaps between its marks, so its centre is a mean and needn't be a level. Weight in a distant band can pull a mark far out, and the centre too.", "Densities of states are of both spins, and are converged to about 5%, except beside narrow peaks and in dips. Those at the Fermi level are averaged over about 0.1 eV, so beside a steep edge they take in its tail.", "The rest of the states lies in shells that aren't named, such as most elements' outer s, or in no orbital, as between the atoms. Most metals' empty p shells aren't projected on, so their neighbours' counts and shares take in part of that weight.", "The remaining notes are on the crystal's structure and ground state.", "r²SCAN puts the magnetic metals Cr, Fe and Co too low in energy beside many of their compounds, so one that has been made can seem unstable, most of all where that element is among its competing phases.", "r²SCAN can give a metal moments that are too large, or that the real one lacks, and can choose the wrong order."], "structure": {"cell": {"a": 3.202, "c": 6.175}, "sites": [["Mg", "1a", 0, 0, 0], ["Zr", "1a", 0, 0, 0.4899], ["Co", "1b", 0.5, 0.5, 0.2507], ["Rh", "1b", 0.5, 0.5, 0.7446]], "relaxed_in": "r²SCAN", "starting_structure": "a calculated one from the Alexandria database"}, "values": {"filled_shells": {"Zr 4d": {"electrons_per_atom": 3.1, "centre_eV": -2.69, "lower_mark_eV": -4.3, "upper_mark_eV": -0.8}, "Co 3d": {"electrons_per_atom": 7.9, "centre_eV": -1.94, "lower_mark_eV": -3.2, "upper_mark_eV": -0.9}, "Rh 4d": {"electrons_per_atom": 8.5, "centre_eV": -2.73, "lower_mark_eV": -4.1, "upper_mark_eV": -1.3}}, "states_at_the_fermi_level_per_eV_per_atom": 0.34, "mean_states_per_eV_per_atom_in_ranges_from_the_fermi_level": {"−1.5 to 0 eV": 0.78, "−0.3 to 0 eV": 0.34, "0 to 0.3 eV": 0.28, "0 to 1.5 eV": 0.59}, "shares_at_the_fermi_level_percent": {"Rh 4d": 27, "Zr 4d": 25, "Co 3d": 13, "the rest": 35}, "states_at_the_fermi_level_per_eV_per_atom_of_its_element": {"Zr 4d": 0.34, "Co 3d": 0.18, "Rh 4d": 0.36}}, "ground_state": {"method": "r²SCAN", "program": "our DFT code", "energy_above_hull_meV_per_atom": 76, "magnetic_order": "antiferromagnetic"}, "notes_on_the_results": {"notes": ["Within 1.5 eV of the Fermi level the density of states, per eV and atom and averaged over about 0.1 eV, is highest (1.62) at −1.00 eV. Within 1.5 eV of the Fermi level it is lowest (0.25) at +0.30 eV."]}, "run_times": {"this_property": ["Our DFT code, r²SCAN single point with density of states (8 atoms, 363 k-points, 2,400-point k-mesh for the density of states, spin-polarised): 40 s on 16 vCPUs (Intel Xeon)."]}}